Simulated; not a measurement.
{"formula": "YbIr2", "space_group": "Fd-3m", "property": "plasma frequency and Fermi velocity", "method": {"name": "r²SCAN", "program": "The DFT code and BoltzTraP2 26.3.1", "known_error": "In our tests on 28 metals, its plasma frequencies missed the measured ones by 13% in the median and were mostly too high, most of all in the magnets Fe and FeSn, at 1.7 and 2.6 times the measured."}, "notes": ["BoltzTraP2 interpolated the bands from 5538 irreducible k-points. The sums over the Fermi surface are at 300 K, without spin–orbit coupling, averaged over magnetic domains. The plasma frequency is Drude's, unscreened. All electrons are taken to have one mean free path λ, which isn't calculated. Correlations that make electrons heavier are left out.", "These are the figures of the magnetic order that is given, and can change much with that order.", "The remaining notes are on the crystal's structure and ground state.", "r²SCAN binds trivalent Yb too weakly, by about 0.6 eV for each Yb atom beyond its usual error, and divalent YbCl₂ by 0.4, in our tests against measurement. It also puts Yb's filled 4f levels too high, which narrows the gap of a compound of divalent Yb or closes it."], "caution": "The crystal's structure or ground state is in some doubt; see the notes after the results.", "structure": {"origin_choice": 2, "cell": {"a": 7.498}, "sites": [["Yb", "8a", 0.125, 0.125, 0.125], ["Ir", "16d", 0.5, 0.5, 0.5]], "relaxed_in": "r²SCAN", "starting_structure": "a measured one from the Crystallography Open Database"}, "values": {"plasma_frequency_eV": 2.69, "rms_fermi_velocity_1e5_m_per_s": 1.54, "resistivity_times_mean_free_path_1e-16_ohm_m2": 13.2}, "ground_state": {"method": "r²SCAN", "program": "dft", "energy_above_hull_meV_per_atom": 0, "magnetic_order": "antiferromagnetic"}, "notes_on_the_results": {"notes": ["On their own k-mesh, these sums have 2.06 states per eV and atom at the Fermi level.", "The remaining notes are on the crystal's structure and ground state.", "DFT often gives a metal weak moments that the real one lacks, so this one's may not be real.", "Spin–orbit coupling takes the ground state's density of states at the Fermi level from 1.95 to 2.89 per eV per atom. So large a change may come from a sharp peak, and is then unreliable.", "Spin–orbit coupling takes the ground state's largest spin moment from 0.43 to 0.23 μB."]}, "run_times": {"this_property": ["r²SCAN single point with band energies, 63 runs (12 atoms, 512 k-points, spin-polarised): from 2.8 min (bands at 132 k-points) to 6.5 min (bands at 326 k-points) on 16 vCPUs (AMD EPYC), summing to 3.9 h.", "BoltzTraP2, band interpolation and Boltzmann transport, 5 runs (12 atoms, 32 bands): from 9 s (48 irreducible k-points) to 30 s (1,794 irreducible k-points) on 4 vCPUs (AMD EPYC), summing to 81 s.", "BoltzTraP2, band interpolation and Boltzmann transport (12 atoms, 32 bands, 5,538 irreducible k-points): 3.3 min on 32 vCPUs (AMD EPYC).", "Together these used 64 vCPU-hours."]}}